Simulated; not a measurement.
{"property": "capture of carriers at a defect's level", "host": "Hf₀.₅Zr₀.₅O₂ in hafnia's polar orthorhombic form, with Hf and Zr in alternate (001) planes", "formula": "HfZrO4", "space_group": "Pc", "defect": "Al on a site of Zr next to Sr on a site of Hf", "symbol": "Al_Zr–Sr_Hf", "level": "(-1/-2)", "method": "Every value is calculated by DFT, and not measured, in our plane-wave PAW DFT code. Each is under its method's name: the screened hybrid HSE06; DD-r²SCAN, which is r²SCAN with a share of 1/ε∞ = 0.205 of unscreened exact exchange; the middle-range hybrid HISS; or plain r²SCAN, whose gap is too narrow. The cell has 144 sites, on r²SCAN's lattice, with one mean-value k-point and smooth cutoffs centred on 510 eV (HSE06 and HISS) and 540 eV (DD-r²SCAN and r²SCAN). Each charge's start came from a search of many sites, shapes and spins in r²SCAN and HSE06, on an earlier build. HSE06 relaxed those starts. To find two states that a downhill path joins, one charge's structure is then given the other charge and relaxed. Each method relaxed both states at those spins, and followed each along the line through the minima, with closed shells kept unpolarised. Lower electronic states were searched for at both minima's structures, and not at the other points. The points take a looser SCF tolerance than the default, which moved a test's energy by under 0.2 meV. Where the carrier leaves its orbital on the defect, the difference of the two curves is extended as a straight line. Levels have Kumagai and Oba's correction (Phys. Rev. B 89, 195205), and count from that method's own band edges. The ions beyond the cell are added, as a second vibration that a point charge displaces, to the relaxation energies, Huang–Rhys factors, light, barriers and cross-sections. Cross-sections follow Alkauskas, Yan and Van de Walle (Phys. Rev. B 90, 075202), on each method's anharmonic curves. All take HSE06's electron–phonon coupling with the bands within 26 meV of the edge, uncorrected for the cell's charge, and a point charge's Sommerfeld factor at HSE06's harmonic mean mass. That analysis is by our own code. There is no spin–orbit coupling, dispersion term, vibrational entropy or narrowing of the gap by vibrations.", "lab_check": {"result": "This kind missed most of the marks that were set before it was compared with measurements. Only its levels passed. The figures are HSE06's, mostly for Si, Ge and GaN, and no gate oxide or silicon nitride was checked.", "levels": "Passed in HSE06 and DD-r²SCAN, and missed in the other two. 55 of 57 were found, and missed by 0.13 eV on average (10% of the gap), and by up to 0.67. DD-r²SCAN's missed by 0.13, HISS's by 0.18 and r²SCAN's by 0.28. Differences within a host missed by 0.14 eV, which is 90% of their mean size, though those over 0.2 eV had the right sign in 93% of pairs. The only three in oxides (Ga₂O₃ and ZnO) were all about 0.4 eV too shallow (34 to 71% of their depth). HSE06's gaps of GaN and AlN are 8% too narrow, and the other hybrids' 5 to 16% too wide. Oxides' gaps may be further off.", "relaxation_energies": "Missed. 20 were too large by 0.17 eV on average (53% of the measured mean), as an offset and not a factor, and the other hybrids' were larger still. In GaN about 0.07 eV of that comes from how the measured ones are defined. Changes within a host were good to 28%, and those over 0.1 eV had the right sign in 96% of pairs. Ten phonon energies were 37% too low, largely as they leave out the ions beyond the cell.", "light": "Missed. All 16 energies were too low, by 0.45 eV on average (17%; DD-r²SCAN's missed by 12% and HISS's by 11%) and by up to 1.3 in ZnO, though changes over 0.2 eV within a host all had the right sign. Ten widths in GaN were within 11% on average, but their order was unreliable.", "cross_sections": "Missed badly. 30 of 44 got a value. The 16 that release under three times their relaxation energy were off by a median factor of 10, and by up to 10⁵. The other 14 were off by a median factor of about 6,000, and by up to 10¹⁰ or more, nearly all too low, as were all 7 at attractive centres.", "barriers": "Missed. The cross-sections' own had a value for only 11, which missed by 0.02 eV on average, or as much as their size. Of the 16 classical barriers on the curves, 8 were under 0.1 eV, and the rest were 0.12 to 2.3 eV. So a high barrier or a small cross-section here doesn't show that the real capture is slow."}, "known_error": "A random sample, of 69 levels of 25 defects, was repeated in HSE06 in a cell about twice as large, at one k-point. In gaps over 2 eV the levels moved by 0.3% of the gap on average, the relaxation energies by 1.5% of their mean and the barriers by 5% of theirs. In narrower gaps those were 1.3%, 7% and 27%, the last mostly in a few cases. Cross-sections typically moved under twofold, but at worst by over 10⁵ (in Ge). By the later, fuller set of those repeats, about one in nine distances between the minima, and one in seven Huang–Rhys factors, moved by 10% or more. Searching 26 crossings in all coordinates changed their barriers by about 20% of their mean, and lowered 5 by over 0.1 eV. In a small cell, VASP's HSE06 repeated 172 sums of the two relaxation energies to 0.3% of their mean in the wider gaps, and to 0.5% in the narrower. In one more it ended in another electronic state, and was 55% higher. A barrier that rests on an extended curve is rough. Searching 61 defects again, with three times the random moves, found a lower state at 7 of their 183 stable charges (4%).", "definitions": "Q is the mass-weighted distance along the straight line from the higher charge's minimum (x = 0) to the lower's (x = 1). A charge's relaxation energy is its energy at the other's structure above its own minimum. Its phonon energy is from the cell's curvature along Q about that minimum, and its Huang–Rhys factor counts the phonons in its relaxation. A barrier on the curves is the least classical energy at which the two states meet, with the carrier at its band's edge. Tunnelling or a crossing off the line can make a real activation energy far lower, and a repulsive centre's field adds to it. Marcus's is (released − λ)²/4λ, for the mean relaxation energy λ, where the two are within twofold. A capture is inverted if it releases more than the final charge's relaxation energy. Light's energies are vertical ones, between the level and that band's edge. They're given where they lie in the gap and both charges keep the carrier on the defect, and don't show that it glows. A width is at half height, for a Gaussian. It takes one vibration along the line for all those in the cell, and so is narrower than they would give wherever soft and stiff ones both take part. A cross-section is for direct capture by many phonons alone, into one final structure, and is the coefficient over √(3kT/m), with the density-of-states mass. It leaves out capture through excited or hydrogen-like states, other vibrations, Auger capture and light, so a real one can be far larger. The carrier is taken to be in its band, though many oxides trap holes by themselves. A host's atom between the sites, with an empty site beside it, has sometimes just swung aside by about 1 Å, with its bonds whole. A small v is a vacancy.", "notes_with_values_in_HSE06_unless_they_name_another_method": ["In this host HSE06 traps a hole with no defect, about 0.35 eV from its band's edge. So a defect binds one only by as much as its level is deeper than that.", "Some of these results are doubtful; see the notes after them."], "band_gap_eV": {"HSE06": 5.62, "DD-r²SCAN": 6.33, "HISS": 6.49, "r²SCAN": 4.47}, "level_above_valence_band_eV": {"HSE06": 2.01, "DD-r²SCAN": 2.2, "HISS": 2.62, "r²SCAN": 0.97}, "distance_between_the_minima_u½Å": {"HSE06": 3.8, "DD-r²SCAN": 3.76, "HISS": 3.81, "r²SCAN": 3.93}, "longest_move_of_an_atom_Å": {"HSE06": 0.45, "DD-r²SCAN": 0.45, "HISS": 0.47, "r²SCAN": 0.43}, "part_of_each_relaxation_energy_from_ions_beyond_the_cell_eV": 0.29, "states": [{"charge": -1, "net_spin_μB": 0, "structure_in_HSE06": "One O lies between the sites, with 1 O at 1.45 Å, 1 Al at 1.95 Å, 1 Hf at 2.16 Å and 1 Sr at 2.91 Å. One Sr lies 0.34 Å from a 7-fold site of Hf, with 8 O at 2.35 to 2.91 Å. One Al lies 0.46 Å from a 7-fold site of Zr, with 5 O at 1.81 to 1.95 Å. A 3-fold site of O is empty, 1.21 Å from the O, 1.71 Å from the Sr and 2.55 Å from the Al.", "relaxation_energy_eV": {"HSE06": 2.41, "DD-r²SCAN": 2.46, "HISS": 3.1, "r²SCAN": 1.38}, "phonon_energy_meV": {"HSE06": 62, "DD-r²SCAN": 62, "HISS": 67, "r²SCAN": 55}, "Huang_Rhys_factor": {"HSE06": 38.0, "DD-r²SCAN": 38.0, "HISS": 45.0, "r²SCAN": 23.0}}, {"charge": -2, "net_spin_μB": 1, "structure_in_HSE06": "One Sr lies 0.31 Å from a 7-fold site of Hf, with 8 O at 2.35 to 2.83 Å. One Al lies 0.34 Å from a 7-fold site of Zr, with 5 O at 1.83 to 1.99 Å. Those two atoms are 3.69 Å apart.", "relaxation_is_a_rough_one_from_an_extended_curve_in": "HSE06, DD-r²SCAN, HISS and r²SCAN", "relaxation_energy_eV": {"HSE06": 4.11, "DD-r²SCAN": 4.17, "HISS": 4.55, "r²SCAN": 3.66}, "phonon_energy_meV": {"HSE06": 38, "DD-r²SCAN": 39, "HISS": 39, "r²SCAN": 33}, "Huang_Rhys_factor": {"HSE06": 100.0, "DD-r²SCAN": 100.0, "HISS": 110.0, "r²SCAN": 110.0}}], "electron_capture": {"reaction": "Al_Zr–Sr_Hf(-1) + e⁻ → Al_Zr–Sr_Hf(-2)", "centre": "repulsive", "energy_released_eV": {"HSE06": 3.61, "DD-r²SCAN": 4.13, "HISS": 3.87, "r²SCAN": 3.49}, "barrier_rests_on_an_extended_curve_in": "HSE06, DD-r²SCAN, HISS and r²SCAN", "barrier_on_the_curves_eV": {"HSE06": 0.02, "DD-r²SCAN": 0.0, "HISS": 0.03, "r²SCAN": "0.0 to 0.2, by where the extension begins"}, "Marcus's_barrier_eV": {"HSE06": 0.01, "DD-r²SCAN": 0.05, "HISS": 0.0}, "no_cross_section": "No usable electron–phonon coupling was obtained."}, "hole_capture": {"reaction": "Al_Zr–Sr_Hf(-2) + h⁺ → Al_Zr–Sr_Hf(-1)", "centre": "attractive", "energy_released_eV": {"HSE06": 2.01, "DD-r²SCAN": 2.2, "HISS": 2.62, "r²SCAN": 0.97}, "barrier_rests_on_an_extended_curve_in": "r²SCAN", "barrier_on_the_curves_eV": {"HSE06": 0.06, "DD-r²SCAN": 0.02, "HISS": 0.05, "r²SCAN": "0.1 to 0.3, by where the extension begins"}, "Marcus's_barrier_eV": {"HSE06": 0.12, "DD-r²SCAN": 0.09, "HISS": 0.09}, "no_cross_section": "No usable electron–phonon coupling was obtained."}, "agreement_between_methods": {"the_level_lies": {"in the gap's lower half": "HSE06, DD-r²SCAN, HISS and r²SCAN"}, "the_lower_barrier_on_the_curves_is": {"neither, within 0.05 eV or both too high": "HSE06, DD-r²SCAN and HISS"}, "the_electron's_capture_is": {"not inverted": "HSE06, DD-r²SCAN, HISS and r²SCAN"}, "the_hole's_capture_is": {"not inverted": "HSE06, DD-r²SCAN, HISS and r²SCAN"}, "range_of_λ_among_the_hybrids_as_percent_of_its_mean": 16}, "atoms_in_HSE06": {"orbital_that_takes_the_carrier": "By Löwdin's projections at x = 0.5 and one k-point, which can make like atoms differ, it has 45% on O1 (mostly p) and 40% on O2 (mostly p), and 2% on the half of the atoms that is furthest from the defect.", "bonds_and_near_distances_that_change_most_Å_from_-1_to_-2": ["O1–O2 1.453 → 2.103", "O1–Sr1 2.908 → 2.514", "Hf1–O13 2.878 → 3.163", "Zr1–O2 2.247 → 2.102", "Hf2–O2 2.268 → 2.157", "O6–Al1 1.887 → 1.992"], "columns": "atom | place at x = 0, in Å from the defect's middle | move to x = 1, in Å | moments at x = 0 and 1, in μB | Bader charges likewise", "nearest_atoms": ["O1 | -0.69 0.77 -0.13 | 0.17 -0.40 0.09 | 0.00 0.53 | -0.80 -1.14", "Sr1 | 0.38 -1.60 1.18 | 0.02 -0.03 0.01 | 0.00 0.02 | 1.62 1.61", "Al1 | 0.62 1.01 -1.55 | -0.07 -0.06 0.10 | 0.00 0.01 | 2.58 2.58", "O2 | -1.03 2.17 0.09 | -0.06 0.22 0.03 | 0.00 0.38 | -0.77 -1.12", "O3 | 1.08 -0.68 -2.00 | 0.03 -0.01 -0.04 | 0.00 0.01 | -1.52 -1.50", "O4 | 1.56 1.85 -0.16 | 0.01 0.00 0.01 | 0.00 0.00 | -1.49 -1.49", "O5 | -0.65 2.04 -2.49 | -0.01 -0.03 0.02 | 0.00 0.00 | -1.51 -1.51", "O6 | 1.91 1.85 -2.64 | -0.02 -0.01 0.02 | 0.00 0.00 | -1.48 -1.46", "Hf1 | -2.26 0.83 1.36 | 0.14 0.06 -0.13 | 0.00 -0.01 | 2.75 2.76", "O7 | -0.93 -2.96 2.56 | 0.00 -0.01 0.01 | 0.00 0.00 | -1.37 -1.37", "O8 | 2.43 -0.73 0.40 | 0.01 -0.01 -0.01 | 0.00 0.00 | -1.36 -1.36", "O9 | 1.18 -0.78 3.31 | 0.00 -0.01 0.01 | 0.00 0.00 | -1.34 -1.34", "O10 | -1.13 -2.99 -0.14 | -0.01 -0.01 0.01 | 0.00 0.00 | -1.38 -1.38", "O11 | 1.73 -3.30 -0.11 | 0.00 -0.01 -0.01 | 0.00 0.00 | -1.39 -1.39", "Hf2 | 0.64 3.18 1.24 | -0.05 -0.01 -0.03 | 0.00 0.00 | 2.77 2.78", "Zr1 | -2.41 3.20 -1.35 | 0.03 -0.01 0.01 | 0.00 0.01 | 2.72 2.73", "O12 | -2.92 4.16 0.48 | -0.04 0.06 -0.01 | 0.00 0.02 | -1.38 -1.37", "O13 | -4.07 -0.77 2.93 | -0.05 -0.06 0.07 | 0.00 0.00 | -1.39 -1.38"]}, "curves_in_HSE06": {"columns": "x | Q in u½Å | the cell's energy in eV above its own minimum, of Al_Zr–Sr_Hf(-1) | of Al_Zr–Sr_Hf(-2). Brackets mark a point that the curve leaves out, as one charge's electrons are changing their state there or before it, and a dash one that wasn't obtained.", "points": ["-0.49 | -1.86 | 2.659 | –", "-0.38 | -1.46 | 1.447 | –", "-0.27 | -1.03 | 0.630 | –", "-0.18 | -0.69 | 0.252 | (4.051)", "0.00 | 0.00 | 0.000 | (3.679)", "0.25 | 0.95 | 0.306 | 2.007", "0.50 | 1.90 | 0.946 | 0.780", "0.75 | 2.85 | 1.613 | 0.171", "1.00 | 3.80 | 2.122 | 0.000", "1.22 | 4.63 | (2.432) | 0.109", "1.52 | 5.79 | (2.797) | 0.557", "1.87 | 7.09 | (3.383) | 1.311", "2.30 | 8.72 | – | 2.877"]}, "host_crystal": {"primitive_cell_Å": ["0.0000 5.0511 0.0000", "-0.0077 0.0000 5.0781", "5.2654 0.0000 -0.0080"], "supercell_matrix": [[-2, 1, -1], [1, -2, -1], [-1, -2, 1]], "nearest_image_Å": 12.5, "means_over_directions_in_r²SCAN": {"optical_permittivity": 4.88, "static_permittivity": 23.6, "mean_longitudinal_optical_phonon_meV": 83}, "masses_of_one_band_and_valley_in_HSE06": {"electron": {"density_of_states": 1.8, "harmonic_mean": 1.8}, "hole": {"density_of_states": 2.5, "harmonic_mean": 1.7}}}, "notes_on_the_results": {"notes_with_values_in_HSE06_unless_they_name_another_method": ["This Al_Zr–Sr_Hf(-1) lies 0.11 eV above the lowest that was found at that charge, and so is metastable. The level between the two charges' lowest states is at 2.12 eV from the valence band's edge.", "At the other charge's structure Al_Zr–Sr_Hf(-1) has a lower electronic state than the one whose values are given: by 0.52 eV in HSE06 (net spin 2 μB), 0.67 eV in DD-r²SCAN (net spin 2 μB), 0.77 eV in HISS (net spin 2 μB) and 0.31 eV in r²SCAN (net spin 2 μB).", "Al_Zr–Sr_Hf(-2) is never the lowest charge (a negative U), by at least 0.30 eV: -1 and -3 are equal at 1.82 eV from the valence band's edge.", "In r²SCAN the relaxation energy of Al_Zr–Sr_Hf(-1) is from a calculated point that the curves leave out, where the carrier has partly spread. The extended curve passes above it, at 1.61 eV, since the spreading lowers that point and the extension can overshoot."]}, "run_times": ["HSE06 relaxation and search for lower electronic states in our DFT code, 4 runs (144 atoms): 27 to 41 s each on one H100.", "HSE06 in our DFT code: both charges' relaxations, the points of both curves, and the searches for lower electronic states (144 atoms): 290 s on one H100.", "HSE06 relaxation of the perfect supercell, and band edges in the primitive cell, in our DFT code (144 atoms): 24 s on one H200.", "HSE06 electron–phonon couplings with the band edges in our DFT code (144 atoms): 59 s on one H100.", "DD-r²SCAN in our DFT code: both charges' relaxations, the points of both curves, and the searches for lower electronic states (144 atoms): 403 s on one H100.", "DD-r²SCAN relaxation of the perfect supercell, and band edges in the primitive cell, in our DFT code (144 atoms): 24 s on one H200.", "HISS in our DFT code: both charges' relaxations, the points of both curves, and the searches for lower electronic states (144 atoms): 323 s on one H100.", "HISS relaxation of the perfect supercell, and band edges in the primitive cell, in our DFT code (144 atoms): 34 s on one H200.", "r²SCAN in our DFT code: both charges' relaxations, the points of both curves, and the searches for lower electronic states (144 atoms): 1,720 s on 32 vCPUs (AMD EPYC 9755).", "r²SCAN relaxation of the perfect supercell, and band edges in the primitive cell, in our DFT code (144 atoms): 17 s on 32 vCPUs (AMD EPYC)."]}